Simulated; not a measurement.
{"property": "adsorption energy", "adsorbate": "AcOH", "adsorbate_name": "acetic acid", "adsorbate_formula": "C2H4O2", "surface": "bare Cu₂O(111)", "series": ["Adsorption of the carboxylic acids, RCOOH, on bare Cu₂O(111), changing the group R", "Adsorption of AcOH on bare oxides, changing the oxide"], "definition": "The energy of the slab with one adsorbate, less those of the relaxed clean slab and the free adsorbate, so that a negative one means binding. It has no zero-point, thermal or spin–orbit term.", "method": "Plane-wave PAW DFT, with a dipole correction and Gaussian smearing of 0.01 eV, extrapolated to none. r²SCAN+rVV10 relaxed the slabs at a cutoff of 570 eV with the Γ point. rev-vdW-DF2, RPBE-D3, HSE06-D3 and ωB97M-V are self-consistent single points on those structures, at 510 eV (570 for ωB97M-V). D3 is the dftd3 library's, with zero damping for RPBE and Becke–Johnson damping for HSE06. The free adsorbate is in a box, at Γ. The DFT code's cutoffs are the middle of a smooth edge, and its single points have its search for lower electronic states. The slab's runs have no spin, and that with the adsorbate was tested for a magnetic state.", "slab": "The slab was cut from the bulk crystal, with 4 trilayers, of which the lowest 2 are held. Its back is bare and relaxed. Its cell has 32 O and 64 Cu, and one adsorbate on one side, which is 0.81 per nm².", "search": "The learned potential PET-MAD with D3 and another learned potential proposed poses from 240 starts and 48 further moves. DFT took a few steps in 10 trials, and went on to relax 4. The search was for the whole molecule, and didn't look for its reactions, whose products may lie much lower. Starts were put in contact, so a barrier may lie between the gas and a structure here.", "known_errors": "Against 25 measured energies of small molecules on bare MgO, TiO₂ and ZnO, r²SCAN+rVV10 passed our check. It missed them by 0.12 eV on average (20% of their mean), always binding too strongly, and changes between like cases by 0.08 eV (23%). The other methods' errors in the energies were 9% in rev-vdW-DF2, 17% in RPBE-D3, 24% in HSE06-D3 and 19% in ωB97M-V. In 76 adsorptions of molecules on silicon and, less often, its oxide and nitride, mostly weak ones, the mean differences from our values corrected to CCSD(T) were 8% (0.05 eV) for r²SCAN+rVV10, 10% for rev-vdW-DF2, 12% for ωB97M-V, 15% for RPBE-D3 and 17% for HSE06-D3. In 70 random cases, two searches that were at least as thorough as this one differed by over 0.05 eV in five (by up to 1.2 eV, or about 50%), and in a sixth only one of them found a minimum with the molecule whole. So a lower structure is missed in a few per cent or more. In 25 cases, 1.3 to 2 times the area moved the energy by 0.02 eV on average (1%), and 0.19 at most. In 27 cases on nine crystalline faces, a slab half as thick again moved it by 0.01 eV on average (1%) and 0.08 at most, but on rutile TiO₂(110) the thickness moved it by up to 0.3 eV (12%).", "notes": ["This is the stoichiometric face, whose singly bonded Cu have sunk sideways, 1.6 Å from their sites, and move easily. A face without them may be more stable, and wasn't tried.", "Relaxed again without the adsorbate, the slab ended 0.11 eV below its first form in r²SCAN+rVV10, and the energies count from that lower one. The search was then made again on the lowered slab, and its counts are of that second one."], "adsorption_energy_eV": {"r²SCAN+rVV10": -1.6, "rev-vdW-DF2": -1.43, "RPBE-D3": -1.35, "HSE06-D3": -1.68, "ωB97M-V": -1.71}, "agreement": "The 5 functionals agree on the sign. They span 0.36 eV, or 22% of r²SCAN+rVV10's value.", "log10_of_the_desorption_rate_per_s": {"about": "Only an estimate, which takes the binding energy for the barrier. Its prefactor of 1e16 per second is assumed, and could be off by two or three powers of ten. Each 0.1 eV of error in the energy is about another, and r²SCAN+rVV10 mostly binds too strongly, so the true rate is probably higher, and may lie outside the range. A reaction may come first.", "150 °C": {"r²SCAN+rVV10": -3, "range_over_the_functionals": [-4, 0]}, "300 °C": {"r²SCAN+rVV10": 2, "range_over_the_functionals": [1, 4]}}, "in_r²SCAN+rVV10": {"geometry": {"about": "A bond here is a distance within 0.4 Å of the sum of two covalent radii, or 0.3 Å with H.", "binding": "1 of its O is bonded to 1 Cu of the surface. It donates 1 hydrogen bond.", "bonds_to_the_surface": {"adsorbate O (which had bonds to 1 C) to surface Cu (which had bonds to 1 O)": {"ang": [1.85], "bond_index_ICOBI": [0.29]}}, "hydrogen_bonds_ang": [{"adsorbate O–H···O": 1.44}], "height_of_its_lowest_O_over_the_outermost_O_ang": 1.3, "its_most_changed_bonds_free_and_adsorbed_ang": {"O–H": [[0.968, 1.055]], "C–O": [[1.356, 1.291], [1.203, 1.247]], "C–C": [[1.496, 1.492]]}, "largest_move_in_the_slab_but_for_H_ang": {"Cu": 1.02}, "shortest_distance_to_its_periodic_images_ang": 9.31}, "parts_of_the_energy_eV": {"straining_the_slab": 0.46, "straining_the_adsorbate": 0.38, "joining_the_two_in_those_shapes": -2.44}, "rVV10's_term_within_the_whole_eV": -0.22, "bader_charges_e": {"net_on_the_adsorbate's_atoms": 0.02, "at_its_closest_bonds_before_and_after": {"adsorbate O (which had bonds to 1 C)": [-1.23, -1.25], "surface Cu (which had bonds to 1 O)": [0.33, 0.61]}}, "dipole_of_the_free_adsorbate_debye": 1.77, "shift_of_the_vacuum_level_on_adsorption_eV": -0.67, "structure": {"about": "In Å, from the slab's nearest atom, with z along the outward normal.", "cell_ang": [[11.965, 0.0, 0.0], [-5.982, 10.362, 0.0], [0.0, 0.0, 30.0]], "adsorbate": ["C 0.78 -2.89 3.62", "C 0.49 -2.29 2.28", "O 0.41 -3.06 1.29", "O 0.38 -1.01 2.25", "H 1.85 -3.07 3.68", "H 0.28 -3.85 3.71", "H 0.49 -2.21 4.41", "H 0.21 -0.59 1.29"], "nearest_atoms_of_the_slab": ["O 0.00 0.00 0.00", "Cu 0.30 -2.90 -0.55", "Cu 1.60 -0.41 -0.82", "Cu -1.53 -0.77 -0.62", "Cu -0.12 1.71 -0.64", "Cu 1.99 -5.22 -0.74", "Cu -1.29 -5.62 -0.62", "Cu 3.42 -2.76 -0.75", "O 3.50 -4.45 -0.12", "O 0.09 -2.89 -2.38", "O 0.43 -6.16 -1.02"]}}, "orbital_levels_from_the_vacuum_eV": {"about": "A thin slab's edges differ from a thick crystal's, and may be those of either face. An empty level within 1.2 eV of the vacuum is left out.", "r²SCAN+rVV10": {"free_adsorbate": {"highest_filled": -6.82}, "clean_slab_on_the_mesh": {"highest_filled": -5.04, "lowest_empty": -4.18}, "with_the_adsorbate_on_the_mesh": {"highest_filled": -4.36, "lowest_empty": -3.48, "shares_of_those_on_the_adsorbate": [0.0, 0.01]}}, "HSE06": {"free_adsorbate": {"highest_filled": -7.8}, "clean_slab_on_the_mesh": {"highest_filled": -5.63, "lowest_empty": -3.61}, "with_the_adsorbate_on_the_mesh": {"highest_filled": -4.98, "lowest_empty": -2.96, "shares_of_those_on_the_adsorbate": [0.0, 0.01]}}}, "runs_below": "They are those on the slab with its adsorbate, and any that ran out of memory. The references' had like inputs, and are left out with their warnings. The first steps were stopped after six on purpose, which the DFT code can call a failure.", "run_times": ["relaxations with a learned potential, and not DFT, 2 runs (104 atoms): 42 to 45 s each on one shared H100.", "search for poses with the learned potential PET-MAD-S 1.6.0 and D3, 2 runs (104 atoms): 1,439 to 1,626 s each on 16 vCPUs (AMD EPYC).", "r²SCAN+rVV10 first steps from several poses in the DFT code, 6 runs (104 atoms): 263 to 625 s each on 8 vCPUs (AMD EPYC).", "r²SCAN+rVV10 relaxation, 7 runs (104 atoms): 75 to 490 s each on 8 vCPUs (AMD EPYC, Intel Xeon).", "r²SCAN+rVV10 single point, 4 runs (104 atoms): 284 to 528 s each on 8 vCPUs (AMD EPYC, Intel Xeon).", "rev-vdW-DF2 and RPBE single points (104 atoms): 57 s on 8 vCPUs (AMD EPYC).", "HSE06 single point (104 atoms): 17 s on one H200.", "ωB97M-V single point (104 atoms): 33 s on one H100."]}